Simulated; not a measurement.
{"formula": "Rb2IrCl6", "space_group": "Fm-3m", "property": "band gap", "method": {"name": "HSE06, without phonons or spin–orbit coupling", "program": "dft", "known_error": "In our one test on a magnet of a 4d or 5d metal HSE06's gap was about 2 eV wider than the measured one, and in 44 magnetic insulators of 3d metals it missed by 0.7 eV on average."}, "notes": ["The least direct gap is taken within one spin.", "HSE06 with spin–orbit coupling isn't set up here for magnets.", "Spin–orbit coupling, which is left out, may change this gap.", "An atomic sphere holds only a third to three quarters of a 4d or 5d ion's spin.", "The remaining notes are on the crystal's structure and ground state.", "Without a U, r²SCAN+rVV10 can turn an insulating oxide or halide with moments into a metal.", "The magnetic orders were compared without spin–orbit coupling, which is strong on Ir, and can change which is lowest.", "r²SCAN+rVV10 can give a metal moments that are too large, or that the real one lacks, and can choose the wrong order."], "caution": "Some of these results are doubtful; see the notes after them.", "structure": {"cell": {"a": 9.766}, "sites": [["Rb", "8c", 0.25, 0.25, 0.25], ["Ir", "4a", 0, 0, 0], ["Cl", "24e", 0.2384, 0, 0]], "relaxed_in": "r²SCAN+rVV10", "starting_structure": "a calculated one, made by putting other elements into a structure from the Materials Project or the Crystallography Open Database and relaxing it with the learned potential PET-OMat"}, "values": {"band_gap_eV": 1.03, "gap_type": "indirect", "valence_top_at": "X", "conduction_bottom_at": "Γ", "least_direct_gap_eV": 1.41, "least_direct_gap_at": "X", "band_gap_with_spin_orbit_eV": null, "sizes_of_the_largest_moments_within_atomic_spheres_μB": {"Ir": 0.62}}, "ground_state": {"method": "r²SCAN+rVV10", "program": "dft", "energy_above_hull_meV_per_atom": 0, "band_gap_eV": 0.0, "band_gap_with_spin_orbit_eV": 0.0, "magnetic_order": "ferromagnetic", "kind_of_order_is_decided_in_this_method": false}, "notes_on_the_results": {"notes": ["Both edges belong to the minority spin.", "HSE06's state is the lower of two that were found with the d or f orbitals filled differently, by 38 meV per atom.", "The structure was relaxed as a metal's, since r²SCAN+rVV10 leaves it no gap.", "The remaining notes are on the crystal's structure and ground state.", "The magnetic order is undecided, since the lowest states are too close to rank with confidence.", "The Ir ions lie on a symmetry axis and, by a rough count from the net moment, may have their d level partly filled. Uniform strains that split it led to no clearly lower state, but no run started from a Jahn–Teller distortion that alternates from ion to ion. So r²SCAN+rVV10 could have missed a gap that needs such a distortion, or an order of the orbitals or charges.", "Spin–orbit coupling takes the ground state's density of states at the Fermi level from 0.68 to 0.26 per eV per atom. So large a change may come from a sharp peak, and is then unreliable.", "Spin–orbit coupling takes the ground state's largest spin moment from 0.52 to 0.29 μB."]}, "run_times": {"this_property": ["HSE06 single point with band energies (9 atoms, 4×4×4 k-mesh, bands at 1 k-point, spin-polarised): 65 s on 16 vCPUs (Intel Xeon).", "PBEsol+U single point, 2 runs (9 atoms, 16 k-points, spin-polarised): 4 to 7 s each on 4 vCPUs (Intel Xeon).", "PBEsol+U search for the lowest filling of the orbitals (9 atoms, 16 k-points, spin-polarised, light settings): 25 s on 4 vCPUs (Intel Xeon).", "PBEsol+U single point, 2 runs (9 atoms, 16 k-points, spin-polarised): 5 to 8 s each on 4 vCPUs (Intel Xeon).", "HSE06 single point with band energies, 2 runs (9 atoms, 4×4×4 k-mesh, spin-polarised): 26 s (bands at 7 k-points) and 38 s (bands at 1 k-point) on 16 vCPUs.", "Together these used 38 vCPU-minutes."]}}